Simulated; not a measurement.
{"film": "amorphous Ga–Zn oxide (Ga:Zn = 5:1)", "defect": "an oxygen vacancy", "method": "Plane-wave PAW DFT in VASP 6.6.1, with the potentials In_d, Ga_d_GW, Zn, O and H, at 450 eV, in a periodic amorphous cell of about 72 metal atoms, made self-consistent at the one k-point (¼, ¼, ¼). Each run begins with a rough one in PBEsol, which in a charged cell gives a BRMIX warning, as it starts from neutral atoms. Every run is a single point at a structure that r²SCAN relaxed in our DFT code, in a cell that a learned potential had quenched. A defect's structure is a minimum from a search about one site. It needn't be the lowest there, nor its charge the stable one. The cell has one defect for about 100 O, and a uniform background cancels any charge. Its O are matched to the perfect film's by the least movement, which also names any vacant site, and a distance from the defect is from the nearest of that site and its H. r²SCAN and LAK are meta-GGAs, and HSE06 is a screened hybrid. A quadrupole coupling, as NMR sees it, is C_Q = eQV_zz/h, where V_zz is the largest principal value in size of the electric field gradient at the nucleus, with the atoms at rest and no spin. η is that tensor's asymmetry, from 0 to 1, and near 1 the sign of C_Q means little. Q is 2.85783 for ²H, −25.58 for ¹⁷O, 772 for ¹¹⁵In, 107 for ⁷¹Ga and 122 for ⁶⁷Zn, in mb (Pyykkö, Mol. Phys. 116, 1328, 2018), the last good to 8%. The cores are frozen, so their polarisation is left out. The atoms described are any H, any hydroxyl's O, the nearest metal to any H on metal and, where electrons are trapped, the nearby metal or pair of metals whose spheres gain most s electrons in r²SCAN. Beside an H, those must also match the metals that hold the electrons in our DFT code. If that leaves no O or no metal, the most changed one is added, which is that within 4 Å whose 1s level the defect moves most, up or down. In, Ga and Zn count as bonded to O within 2.65, 2.35 and 2.5 Å, and to H within 2.45, 2.2 and 2.25, and H to O within 1.3.", "film's_making": "The film is modelled by 8 cubic, periodic and stoichiometric cells of 174 atoms, with no surface and no hydrogen of their own. A learned potential cooled each from a melt, at 10 K/ps from 1,900 to 700 K, at no pressure. r²SCAN relaxed the cells to zero pressure, though a cube keeps a shear stress of about 1 GPa, and aged them: it put a vacancy (neutral, and +2) or a proton at each O, or a hydride beside each metal atom, relaxed, undid that and relaxed again, and kept any form that was over 0.04 eV lower with no O–O or metal–metal bond. A wider search can still find lower ones. A sputtered or ALD film isn't made so, and its structure may differ.", "known_errors": "Against PySCF's r²SCAN with all electrons in 11 small molecules, the gradients at In, Ga and Zn were on average 10 to 12% too small with the usual potentials, and 2 to 4% with semicore ones, which free the next s and p shells. With either they were about 4% too small at O, and 3% too large at H. In four cells of amorphous InGaZnO₄, semicore potentials raised In's by 10%, Ga's by 9% and Zn's by 4%. No value here is corrected for that. In five defects' cells with the usual potentials, a cutoff of 600 eV or four k-points moved an element's in r²SCAN by under 1% on average. No larger cell was tried, and no second code has repeated a film.", "lab_check": "Against seven measured couplings of Zn, Ga and O in crystalline oxides and hydroxides, r²SCAN's median miss was 20%, which misses our bar of 15%, LAK's 20% and HSE06's 18%. r²SCAN's were 20 to 26% too small at three Ga, 43% at the one Zn, and up to 17% too large at three O. With semicore potentials, which we tried afterwards, its median miss was 18%. We found none at In or H, or in a film.", "series": "Quadrupole couplings: oxygen vacancies in amorphous Ga–Zn oxide (Ga:Zn = 5:1)", "cell": {"name": "cell 5, site 72", "atoms_with_no_defect": "Ga60 Zn12 O102", "side_Å": 12.83, "film's_density_g/cm³": 5.2}, "charge": "+2", "metals_about_the_vacant_site_in_the_perfect_film": "Ga3", "atoms_within_4_Å_of_the_defect_or_described_below,_by_their_numbers_in_this_cell,_xyz_in_Å": "the vacant site: 0.00 0.00 0.00; Ga 25: -0.20 -0.16 -1.84; O 76: 0.07 -1.85 -0.99; O 152: 1.88 1.46 0.45; O 130: -0.74 1.70 -1.68; Ga 39: 1.69 -2.21 0.13; Ga 53: -1.96 2.08 -0.29; O 158: -2.89 0.60 -0.01; Ga 32: 0.95 2.55 1.49; O 109: 1.26 0.18 -2.90; O 116: -0.83 2.94 0.87; O 135: 2.35 -1.44 1.70; O 149: 2.84 -1.44 -1.05; O 165: -1.68 -0.37 -2.91; O 142: -2.12 -1.48 2.50; Ga 30: 2.91 0.03 -2.12; O 75: 0.39 2.09 3.16; Zn 64: -3.44 -0.17 1.72; Ga 48: 1.40 -1.58 3.29; Ga 17: -0.46 -3.33 -2.10", "about_this_form": ["The film doesn't go back once this defect is undone, so its changes include a lasting rearrangement."], "nuclei": [{"nucleus": "¹⁷O of atom 76", "is": "the most changed O within 4 Å", "neighbours_(and_how_many_O_each_metal_has)": "Ga at 1.91 Å (4 O), Ga at 1.93 Å (4 O), Ga at 2.00 Å (4 O)", "from_the_defect_Å": 2.1, "in_the_perfect_film": "Ga at 1.75 Å (4 O), Ga at 1.78 Å (4 O)", "moved_from_there_Å": 0.7, "in_the_perfect_film_in_r²SCAN": {"C_Q_MHz": 5.11, "η": 0.69}, "C_Q_MHz": {"r²SCAN": 7.4, "LAK": 7.02, "HSE06": 7.54}, "η": {"r²SCAN": 0.2, "LAK": 0.22, "HSE06": 0.2}}, {"nucleus": "⁷¹Ga of atom 17", "is": "the most changed metal within 4 Å", "neighbours": "O at 1.85, 1.89, 1.91 and 1.93 Å; nearest metal Ga at 3.05 Å", "from_the_defect_Å": 3.97, "in_the_perfect_film": "O at 1.75, 1.85, 1.89 and 1.91 Å; nearest metal Ga at 2.94 Å", "moved_from_there_Å": 0.35, "in_the_perfect_film_in_r²SCAN": {"C_Q_MHz": -24.5, "η": 0.73}, "C_Q_MHz": {"r²SCAN": -10.1, "LAK": -10.1, "HSE06": -10.5}, "η": {"r²SCAN": 0.78, "LAK": 0.79, "HSE06": 0.78}}], "other_atoms_within_4_Å": {"columns": "the atom (and its neighbours), its distance from the defect in Å, C_Q in MHz in the perfect film in r²SCAN, the same here in r²SCAN, LAK and HSE06, and η here in r²SCAN", "rows": ["Ga 25 (4 O) 1.86 -15.5 22.3 22.2 23.1 0.25", "O 152 (Ga2, was Ga3) 2.42 4.94 5.63 5.23 5.84 0.54", "O 130 (Ga3Zn, was Ga2Zn) 2.51 4.76 3.05 2.89 3.12 0.77", "Ga 39 (4 O) 2.78 -15.5 26.4 26.3 27.2 0.32", "Ga 53 (4 O) 2.87 16.9 -28.8 -28.8 -30.0 0.56", "O 158 (Ga2Zn) 2.95 5.68 4.36 4.06 4.52 0.61", "Ga 32 (4 O) 3.10 -16.2 -26.8 -26.8 -28.1 0.98", "O 109 (Ga3) 3.17 6.11 6.41 6.04 6.61 0.08", "O 116 (Ga3) 3.17 5.29 4.50 4.24 4.67 0.12", "O 135 (Ga2Zn) 3.23 6.07 6.25 5.89 6.39 0.31", "O 149 (Ga2Zn) 3.35 5.57 -5.75 -5.48 -5.96 0.95", "O 165 (Ga3) 3.38 5.79 5.57 5.26 5.75 0.26", "O 142 (Ga2Zn) 3.60 5.23 4.96 4.57 5.16 0.58", "Ga 30 (4 O) 3.60 -7.8 -15.9 -15.9 -16.5 0.61", "O 75 (Ga3) 3.81 4.51 5.37 4.98 5.55 0.26", "Zn 64 (5 O) 3.85 20.9 22.0 22.5 22.0 0.61", "Ga 48 (4 O) 3.91 13.3 18.6 18.5 19.1 0.43"]}, "run_times": ["r²SCAN ground state, with core levels and field gradients, in VASP, 2 runs (173 to 174 atoms): 496 to 1,486 s each on 16 vCPUs (Intel Xeon).", "LAK ground state, with core levels and field gradients, in VASP (173 atoms): 628 s on 16 vCPUs (Intel Xeon).", "HSE06 ground state, with core levels and field gradients, in VASP (173 atoms): 3,619 s on 16 vCPUs (Intel Xeon)."]}